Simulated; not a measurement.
{"formula": "Zr3InN", "space_group": "Pmmm", "property": "orbital make-up of the electronic states", "method": {"name": "r²SCAN, with Löwdin's projections of the states", "program": "our DFT code", "known_error": "In our tests on 61 crystals, our DFT code and VASP agreed within 0.05 eV on a centre and 1 point on a share nine times in ten, but another choice of orbitals often changes a share by 10 to 60% of itself, and typically moves a centre by 0.1 eV, or by 0.3 for an early metal's d and 0.7 for a metal's p."}, "notes": ["Our DFT code projects the states on free atoms' orbitals, made orthogonal by Löwdin's method, and our own script averages over energy, so counts and shares are approximate.", "A shell's centre is the mean energy of the middle 80% of its filled states, over all its element's atoms, and its marks are the means around their 10% and 90% points. Its count includes its share of the bonds, so a formally empty shell has one too.", "What a shell has below the lowest energy that is counted, as in the 2s bands of N, O and F, is left out, so its count can be short.", "Energies are from the Fermi level, and states are counted down to −12 eV, or −17 for In 5s. A shell may have gaps between its marks, so its centre is a mean and needn't be a level. Weight in a distant band can pull a mark far out, and the centre too.", "Densities of states are of both spins, and are converged to about 5%, except beside narrow peaks and in dips. Those at the Fermi level are averaged over about 0.1 eV, so beside a steep edge they take in its tail.", "The rest of the states lies in shells that aren't named, such as most elements' outer s, or in no orbital, as between the atoms. Most metals' empty p shells aren't projected on, so their neighbours' counts and shares take in part of that weight.", "These states are calculated without spin–orbit coupling, which would split In 5p."], "structure": {"cell": {"a": 3.341, "b": 4.387, "c": 6.394}, "sites": [["Zr", "1a", 0, 0, 0], ["Zr", "2t", 0.5, 0.5, 0.2396], ["In", "1c", 0, 0, 0.5], ["N", "1e", 0, 0.5, 0]], "relaxed_in": "r²SCAN", "starting_structure": "a calculated one from the Alexandria database"}, "values": {"filled_shells": {"Zr 4d": {"electrons_per_atom": 2.9, "centre_eV": -2.27, "lower_mark_eV": -5.8, "upper_mark_eV": -0.4}, "In 5s": {"electrons_per_atom": 1.1, "centre_eV": -6.22, "lower_mark_eV": -7.6, "upper_mark_eV": -3.9}, "In 5p": {"electrons_per_atom": 2.4, "centre_eV": -2.49, "lower_mark_eV": -5.2, "upper_mark_eV": -1.1}, "N 2p": {"electrons_per_atom": 4.0, "centre_eV": -5.37, "lower_mark_eV": -6.3, "upper_mark_eV": -3.8}}, "states_at_the_fermi_level_per_eV_per_atom": 0.64, "mean_states_per_eV_per_atom_in_ranges_from_the_fermi_level": {"−1.5 to 0 eV": 0.53, "−0.3 to 0 eV": 0.47, "0 to 0.3 eV": 0.71, "0 to 1.5 eV": 0.74}, "shares_at_the_fermi_level_percent": {"Zr 4d": 84, "In 5p": 7, "N 2p": 2, "the rest": 7}, "states_at_the_fermi_level_per_eV_per_atom_of_its_element": {"Zr 4d": 0.9, "In 5s": 0.015, "In 5p": 0.21, "N 2p": 0.055}}, "ground_state": {"method": "r²SCAN", "program": "our DFT code", "energy_above_hull_meV_per_atom": 78, "magnetic_order": "none"}, "notes_on_the_results": {"notes": ["Within 1.5 eV of the Fermi level the density of states, per eV and atom and averaged over about 0.1 eV, is highest (0.94) at +0.60 eV. Within 1.5 eV of the Fermi level it is lowest (0.42) at −0.25 eV.", "The remaining notes are on the crystal's structure and ground state.", "The crystal lies 78 meV per atom above another structure of this formula, one built by analogy with a form of Zr₃AlN, in space group Cmcm."]}, "run_times": {"this_property": ["Our DFT code, r²SCAN single point with density of states (5 atoms, 528 k-points, 3,300-point k-mesh for the density of states): 14 s on 16 vCPUs (AMD EPYC)."]}}